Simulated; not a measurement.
{"material": "amorphous Zr₀.₆Ca₀.₄O₁.₆ on GaN", "family": "amorphous insulators on GaN and silicon carbide", "design": {"channel": "GaN", "host": "Zr", "guest": "Ca", "share": 0.4, "nitrogen": 0}, "what": "band alignment of amorphous Zr₀.₆Ca₀.₄O₁.₆ on GaN(0001)", "method": "The line-up is the mean of 10 stacks in r²SCAN, and the insulator's edges are the median of 6 vibrating cells in dielectric-dependent PBE0. All were quenched with the learned potential PET-MAD. The channel's edges are HSE06's, with spin–orbit coupling. The code is our DFT code, but for the channel's lattice and spin–orbit shift and the permittivity, which are VASP's. The interfaces are abrupt, with no interlayer. A stack has a gap if r²SCAN gives it over 0.3 eV at its one k-point. The others are averaged in, and the barriers are unsound if they are the majority. The optical permittivity is from r²SCAN in VASP.", "check_against_measurements": {"summary": "Barriers for holes were compared with 18 photoemission values from three groups, mostly of simple oxides on GaN. A change of insulator within one group's values was 0.63 eV off, against 1.03 eV for predicting no change, but among the metal oxides alone it was hardly better than predicting no change. Barriers for electrons failed the same check (1.6 eV off, no better than no change), and oxynitrides, the interface's own dipole and the other properties are unchecked.", "properties": {"barrier for holes": {"bar": "missed, with an error in a change of 0.63 eV, where 0.5 was allowed and predicting no change gives 1.03", "least_change_taken_as_resolved": "0.65 eV"}}, "failed": {"barrier for electrons": "an error in a change of 1.63 eV, against a bar of 0.50 and 1.60 for predicting no change"}}, "known_limit": "Against 12 measured cases on GaN and SiC, ten of this method's conduction edges were within about 0.8 eV, as often high as low. MgO's was about 3 eV too low, and that of an oxide of Al and Ti 1.5 eV too high. So a change in the barrier for electrons between insulators was no better than predicting none.", "caveats": ["By our own rule, a cell is partly crystallised if its cations' strongest Bragg peak is over half a perfect crystal's. Glassy ones have 0.15 to 0.4 of it, and some lie between.", "The hybrid's gaps of these glasses can miss those of real films by about 2 eV either way. Silica's is 9.9 eV against a measured 8.9 (Afanas'ev and Stesmans, 2000), and MgO's barriers on GaN are 2.3 eV for holes and 0.1 for electrons, against a measured 1.2 and 2.8 (Supardan and colleagues, 2019)."], "against_photoemission": "This very pair wasn't compared. In the check's ZrO₂ on GaN, the insulator's conduction edge over the channel's valence edge is 0.32 eV below one group's measured value, and the barrier for holes is 0.75 eV above one group's measured value. This design may miss by another amount.", "percent_of_stacks_with_a_gap": 100.0, "channel_gap_ev": 3.154, "values": {"electron_barrier_ev": 1.489, "hole_barrier_ev": 1.151, "insulator_gap_ev": 5.794, "density_g_cm3": 4.273, "optical_permittivity": 3.805}, "standard_errors_of_sampling": {"electron_barrier_ev": 0.134, "hole_barrier_ev": 0.147, "insulator_gap_ev": 0.11, "density_g_cm3": 0.042, "optical_permittivity": 0.027}, "partly_crystallised_but_counted_with_the_rest": {"stacks": "0 of 10", "cells_of_the_glass": "0 of 6"}, "definitions": "The barrier for holes is the channel's valence edge less the insulator's, and that for electrons is the insulator's conduction edge less the channel's. By our own rule, the glass's valence edge passes over one filled level for every 20 anions, which in oxides usually puts it 0.2 to 0.7 eV under the highest, and with nitrogen can put it further. Its conduction edge passes over up to as many empty levels that are spread over fewer than ten atoms.", "run_times": ["r²SCAN and HSE06 on the channel's crystal in our DFT code (4 atoms): 11 s on 16 vCPUs (Intel Xeon).", "melt, quench and vibrations of the glass with PET-MAD, 6 runs (104 atoms): 931 to 984 s each on 4 vCPUs (Intel Xeon).", "r²SCAN relaxation of the glass in our DFT code, 6 runs (104 atoms): 106 to 472 s each on 16 vCPUs (AMD EPYC, Intel Xeon).", "levels of the glass in our DFT code, once with HSE06 and twice with dielectric-dependent PBE0, 6 runs (104 atoms): 231 to 384 s each on 16 vCPUs (AMD EPYC).", "melt and quench of the insulator on the channel with PET-MAD, 10 runs (286 atoms): 710 to 1,575 s each on 16 vCPUs (AMD EPYC, Intel Xeon).", "r²SCAN relaxation of the stack in our DFT code, 10 runs (376 atoms): 304 to 622 s each on 16 vCPUs (AMD EPYC, Intel Xeon)."]}